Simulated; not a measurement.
{"material": "amorphous Pb₁₉Al₁₅La₁₅Te₅₁ oxide", "nominal_atomic_percent": {"Al": 5.64, "La": 5.64, "O": 62.41, "Pb": 7.14, "Te": 19.17}, "how_its_cells_were_made": "The learned potential PET-MAD-S 1.6 cooled 6 melts of about 100 atoms (starting temperature 3100 to 3600 K) at 68 to 79 K/ps, with its pressure corrected to DFT's, to 45% of their starting temperature, and then to 300 K in a few ps. VASP, in r²SCAN+rVV10 without spin, then relaxed each glass's atoms and volume at 0 K. Springs kept the hot anions from pairing. So fast a quench leaves more disorder than a real glass has, and the composition may really crystallise or unmix.", "cell": "Number 4 of 6. One cell's values scatter about the glass's.", "atoms_in_the_cell": {"Al": 6, "La": 6, "O": 63, "Pb": 7, "Te": 19}, "structure": {"method": "A learned potential's quench, last relaxed in r²SCAN+rVV10 by our DFT code.", "cubic_cell_side_angstrom": 11.821, "positions_angstrom": {"Al": [[9.82, 4.92, 4.96], [2.37, 2.93, 9.19], [10.04, 7.79, 3.49], [9.36, 3.5, 0.37], [1.97, 1.39, 11.77], [8.63, 9.01, 0.77]], "La": [[6.1, 11.81, 4.94], [3.18, 9.59, 6.36], [11.08, 10.76, 4.66], [7.72, 5.82, 2.28], [1.68, 8.29, 2.4], [0.61, 0.4, 8.08]], "O": [[1.43, 1.81, 10.17], [8.09, 11.26, 9.82], [2.48, 5.68, 6.82], [4.68, 8.74, 8.02], [0.1, 7.32, 6.18], [1.89, 10.53, 3.56], [11.48, 8.73, 3.35], [2.58, 11.56, 11.79], [0.27, 6.24, 1.79], [8.94, 10.76, 0.48], [4.38, 6.61, 10.42], [6.97, 1.66, 3.43], [2.23, 2.19, 7.55], [5.76, 3.56, 11.45], [9.23, 0.86, 5.19], [9.49, 8.55, 5.06], [6.58, 6.74, 0.32], [9.04, 8.08, 7.91], [4.38, 0.24, 2.9], [11.68, 6.6, 8.94], [10.61, 11.74, 2.59], [8.37, 3.78, 4.62], [2.89, 2.6, 0.85], [9.23, 8.19, 11.16], [3.46, 0.1, 5.37], [9.18, 5.41, 0.39], [6.52, 8.11, 9.86], [8.68, 5.98, 6.09], [0.65, 10.59, 9.89], [6.89, 9.46, 0.41], [0.76, 10.02, 6.48], [3.29, 4.4, 9.59], [5.56, 10.63, 10.19], [10.9, 3.36, 4.21], [5.78, 4.63, 6.06], [5.42, 4.64, 2.64], [5.33, 11.29, 7.42], [3.76, 6.92, 2.27], [8.39, 3.5, 1.92], [11.18, 4.0, 0.35], [1.64, 8.96, 0.16], [0.92, 4.17, 8.83], [10.35, 11.21, 7.25], [7.08, 10.32, 3.32], [2.83, 11.47, 8.04], [8.39, 3.34, 10.65], [4.99, 9.49, 4.78], [6.68, 1.94, 6.39], [7.78, 10.85, 6.42], [2.45, 7.61, 4.77], [11.04, 2.31, 7.24], [0.58, 1.38, 1.11], [4.1, 1.89, 9.34], [8.95, 8.06, 2.14], [1.34, 5.59, 11.19], [0.46, 0.96, 5.31], [6.46, 4.0, 8.69], [2.76, 4.81, 3.82], [9.67, 1.69, 0.58], [11.01, 4.7, 6.27], [9.82, 6.06, 3.65], [1.95, 8.37, 8.15], [6.51, 7.47, 3.57]], "Pb": [[9.85, 9.7, 9.62], [5.2, 2.34, 1.78], [1.0, 3.52, 2.15], [10.52, 4.43, 8.39], [4.67, 5.86, 8.11], [3.74, 4.87, 0.05], [8.19, 6.42, 10.27]], "Te": [[1.65, 5.89, 9.29], [8.83, 0.47, 6.99], [10.84, 0.25, 0.79], [2.67, 0.41, 3.69], [4.36, 5.82, 3.7], [6.12, 9.84, 8.46], [3.95, 1.14, 7.61], [5.35, 7.94, 11.33], [8.75, 2.24, 3.4], [11.27, 5.93, 0.15], [0.24, 2.86, 5.7], [7.12, 11.22, 11.43], [7.25, 3.7, 6.61], [6.68, 2.73, 10.08], [5.71, 9.1, 3.08], [2.3, 10.09, 10.64], [0.18, 8.52, 7.64], [8.22, 7.81, 6.26], [1.44, 6.1, 5.34]]}}, "density": {"method": "The volume that VASP's r²SCAN+rVV10 gave after the learned potential's quench.", "known_error": "It was 4% from the measured density (root mean square) in 45 oxide glasses and dense films.", "g_per_cm3": 5.91}, "thermal_conductivity": {"method": "Calculated by the harmonic theory of Allen and Feldman, in r²SCAN+rVV10 without spin, by our plane-wave PAW DFT code. That relaxed the cell's atoms again at its volume, to 0.003 eV/Å, and found its force constants by perturbation theory, at 500 eV and Γ. They were interpolated to 4×4×4 wavevectors, with the long-ranged forces of the Born charges. A mode's diffusivity sums its couplings to the others by the heat flux, and we gave that sum's delta function a Gaussian's standard deviation of 0.87 meV, which is four spacings of the lower half of the modes. The modes have Bose–Einstein statistics, and the structure is frozen at every temperature. Anharmonicity, the long free paths of sound waves, any electrons' heat and a film's interfaces are left out.", "known_error": "It usually reads low, and it failed its check on films. For about 55 bulk oxide glasses at room temperature, it gave a median 0.8 of the measured value, and 0.65 to 1.1 for eight in ten. About a quarter of those were measured as diffusivities, which we multiplied by our own heat capacities. For 19 oxide and nitride films the median was 0.8 too, but that range was 0.5 to 1.6, and it predicted the changes between one laboratory's films no better than assuming none. In–Zn and In–Ga–Zn oxides read 0.45 to 0.75, and no oxide of Hf or Zr could be checked. Other temperatures are nearly unchecked, and the cold values can be much lower still, as Si₃N₄'s was at 100 K.", "cautions": ["Some of these results are doubtful; see the notes after them."], "at_300_k_w_per_m_k": 0.474, "along_x_y_and_z_at_300_k_w_per_m_k": [0.457, 0.504, 0.46], "by_temperature_w_per_m_k": {"100 K": 0.289, "150 K": 0.363, "200 K": 0.413, "250 K": 0.448, "300 K": 0.474, "400 K": 0.506, "500 K": 0.524, "600 K": 0.535}, "notes_on_the_results": {"cautions": ["In this cell, some interpolated modes away from Γ are imaginary, and are left out."]}}, "dielectric_response": {"method": "Perturbation theory in r²SCAN+rVV10 by our DFT code, on a shifted 2×2×2 mesh, with the ions' part from the harmonic modes at Γ. One soft mode can dominate that part in a cell.", "known_error": "These weren't themselves checked against measurements. In 356 oxide cells both constants were a median 2% above those of a method in VASP, whose static constant erred by about 25% against measured oxides. That one was 1.6 to 1.8 times too high for five of nine films with much La or Zr, and only 0.4 to 0.6 of the four highest measured constants, those of Nb₂O₅, SrTa₂O₆, LaLuO₃ and a bismuth borate.", "electronic_dielectric_constant": 4.23, "static_dielectric_constant": 33.8, "mean_born_charges_e": {"Al": 2.92, "La": 4.32, "O": -2.17, "Pb": 3.14, "Te": 3.76}}, "run_times": ["r²SCAN+rVV10 relaxation, perturbation theory with a field and Allen–Feldman sums in our DFT code (101 atoms): 822 s on 16 vCPUs (AMD EPYC)."]}